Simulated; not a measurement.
{"formula": "Bi2Pt2O7", "space_group": "Fd-3m", "property": "self-trapping of a carrier as a small polaron", "of": {"carrier": "hole"}, "method": {"name": "r²SCAN supercell at one k-point, searched from several distortions in PBEsol, with the carrier's self-interaction avoided by taking its energy from an orbital of the distorted, neutral cell and its forces from a run with a twentieth of it", "program": "VASP 6.6.1, with our DFT code for the permittivities", "known_error": "In 34 cases in oxides and halides, of which only three were free holes, it agreed with measurement on whether a carrier traps itself."}, "notes": ["A starting distortion around a single atom was calculated for O, Pt and Bi. Much of the valence-band top lies on Pt.", "The values leave out spin–orbit coupling.", "The remaining notes are on the crystal's structure and ground state.", "The ground state's two gaps alone don't show whether spin–orbit coupling has inverted the bands.", "With spin–orbit coupling a gap in r²SCAN is usually too narrow, unless the bands are inverted, so it needn't be nearer the real one than the gap without."], "caution": "The crystal's structure or ground state is in some doubt; see the notes after the results.", "values": {"trapping_energy_eV": 0.0}, "structure": {"origin_choice": 2, "cell": {"a": 10.423}, "sites": [["Bi", "16c", 0, 0, 0], ["Pt", "16d", 0.5, 0.5, 0.5], ["O", "8a", 0.125, 0.125, 0.125], ["O", "48f", 0.4183, 0.125, 0.125]], "relaxed_in": "r²SCAN", "starting_structure": "a calculated one from the Materials Project"}, "ground_state": {"method": "r²SCAN", "program": "our DFT code", "energy_above_hull_meV_per_atom": 11, "magnetic_order": "none"}, "notes_on_the_results": {"notes": ["The supercell has 88 atoms, and its images lie 10.4 Å apart. In that cell, at one mean-value k-point, away from Γ, VASP relaxed six starting distortions with PBEsol, in which none bound the hole, and then the likeliest of them with r²SCAN. In r²SCAN, at that k-point, the undistorted cell's highest filled orbital is 47% on O, 43% on Pt and 10% on Bi, counting only what lies within spheres about the atoms.", "No self-trapped hole was found. From the likeliest starting structure it spread too far to count as localised in both functionals, even when the forces that it exerts on the atoms were artificially increased. So the trapping energy is given as 0. A large polaron, wider than the cell, isn't ruled out.", "The remaining notes are on the crystal's structure and ground state.", "In our tests on compounds of Rh, Ir, Pd, Pt or Au with oxygen or a halogen, so narrow a gap in r²SCAN was typically 45 to 65% narrower than HSE06's, which may itself be too wide."]}, "run_times": {"this_property": ["Our DFT code, r²SCAN DFPT Γ-point phonons, permittivity and Born charges with their ground state (22 atoms, 5×5×5 k-mesh, further k-points of its own for the field's response): 86 s on 16 vCPUs (AMD EPYC).", "Our DFT code, r²SCAN DFPT Γ-point phonons with their ground state (22 atoms, 7×7×7 k-mesh): 2.9 min on 16 vCPUs (AMD EPYC).", "pydefect, finite-size charge corrections, 2 runs: 3 s each on 4 vCPUs (AMD EPYC)."]}}